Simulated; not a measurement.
{"formula": "Mg2Si2As3P", "space_group": "C2", "property": "surface energy and band edges", "of": {"face": "(1 0 0)", "terminations": ["2 As, with MgSi at 1.35 Å beneath it as cut", "MgSi, with AsP at 1.29 Å beneath it as cut"]}, "method": {"name": "r²SCAN on a slab", "program": "dft"}, "notes": ["The slab's two sides differ, so its energy and stress are their means, and any pair of numbers is in the order of the terminations.", "The slab is bare and stoichiometric. A learned potential (PET-OMat) chose its cut.", "The remaining notes are on the crystal's structure and ground state.", "The gap in r²SCAN is typically 20 to 30% too narrow, by our tests."], "caution": "Some of these results are doubtful; see the notes after them.", "values": {"mean_surface_energy_J_per_m2": null, "ionisation_energy_eV": null, "electron_affinity_eV": null}, "structure": {"cell": {"a": 12.021, "b": 5.885, "c": 5.848, "beta": 118.53}, "sites": [["Mg", "4c", 0.1212, 0, 0.8647], ["Si", "4c", 0.123, 0.4879, 0.3784], ["As", "2a", 0, 0.7034, 0], ["As", "4c", 0.2501, 0.7409, 0.7149], ["P", "2b", 0, 0.2853, 0.5]], "relaxed_in": "r²SCAN", "starting_structure": "a calculated one from the Open Quantum Materials Database", "slab": {"atoms": 32, "thickness_A": 21.1, "surface_cell": {"a": 5.85, "b": 5.88, "gamma": 90.0}}}, "ground_state": {"method": "r²SCAN", "program": "dft", "energy_above_hull_meV_per_atom": 2, "magnetic_order": "none"}, "notes_on_the_results": {"notes": ["As cut, the slab has an electric field inside, from a polar cut or from charge that passes between its sides, and it wasn't relaxed. Another termination of this face needn't have one. Such a field tilts a slab's levels, and makes its energy depend on its thickness. So its figures are unreliable, and none is given as a value.", "The cut breaks 5.8 Mg–As (2.61 Å) and 5.8 Si–As (2.35 to 2.36 Å) bonds per nm², for the two new faces together."], "on_the_method": {"known_error": "None applies, since it gives no value."}}, "run_times": {"this_property": ["The learned potential PET-OMat, first guess at the structure, which DFT may not use (8 atoms): 10 s on 4 vCPUs (AMD EPYC).", "The learned potential PET-OMat, screening and relaxations of candidate slabs, 4 runs (at most 128 atoms): from 51 s (1 face) to 5.9 min (15 faces) on 16 vCPUs (AMD EPYC), summing to 8.8 min.", "r²SCAN relaxation in a fixed cell, 6 runs (cell with vacuum): from 35 s (48 atoms, 6 k-points, 5 steps) to 1.9 min (72 atoms, 8 k-points, 6 steps) on 16 vCPUs (AMD EPYC), summing to 6.1 min.", "r²SCAN single point, 19 runs: from 14 s (16 atoms, 105 k-points) to 3.4 min (64 atoms, 54 k-points, cell with vacuum) on 16 vCPUs (AMD EPYC), summing to 17 min.", "r²SCAN single point, 4 runs: from 9 s (8 atoms, 60 k-points) to 22 s (8 atoms, 180 k-points) on 4 vCPUs (AMD EPYC), summing to 57 s.", "r²SCAN single point with band energies, 3 runs (cell with vacuum): from 97 s (64 atoms, 6 k-points, bands at 17 k-points) to 2.2 min (72 atoms, 10 k-points, bands at 18 k-points) on 16 vCPUs (AMD EPYC), summing to 5.6 min.", "r²SCAN single point with band energies, 2 runs (8 atoms, bands at 1 k-point): 10 s (42 k-points) and 11 s (60 k-points) on 4 vCPUs (AMD EPYC).", "HSE06 single point with band energies (8 atoms, 60 k-points, bands at 4 k-points): 22 s on 16 vCPUs (AMD EPYC).", "HSE06 single point, 3 runs (48 atoms, cell with vacuum): from 10 min (4 k-points) to 1.8 h (6 k-points) on 16 vCPUs (AMD EPYC), summing to 3.7 h.", "Together these used 69 vCPU-hours.", "These runs were for 5 cuts of its faces together."]}}